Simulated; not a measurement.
{"formula": "BaCa2Au3", "space_group": "Cmmm", "property": "optical response and colour of a metal", "method": {"name": "r²SCAN", "program": "dft", "known_error": "In our tests on 21 metals, its reflectance near 633 nm missed the measured one by 4 percentage points in the median, but by 19 to 28 in copper, TiN and AuAl₂, and in an earlier test by 38 in VN."}, "notes": ["The spectrum is that of independent particles, without local fields or spin–orbit coupling. The free electrons' damping isn't calculated, but taken as 0.1 eV. The transitions between bands are smeared by 0.1 eV, and their lifetimes, which would smooth peaks and dips, are left out.", "A reflectance is a flat surface's at normal incidence, and the colour is that of its mirror reflection in daylight. They and ε are means over polarisations. The film is free-standing and has that mean ε, and the sunlight is AM1.5G. The sphere is far smaller than the wavelength, and a value for a range is a mean over photon energy. The dip is the lowest clear local minimum from 390 to 750 nm, and its place is only rough.", "r²SCAN puts the filled d bands of Au too high, so any transitions from them begin too low, in a true metal by some tenths of an eV.", "The lowest plasmon is taken as the first energy at which ε₁ rises through zero with an ε₂ under 2, or under 5 if that zero is sharp. The strongest peak of energy loss can lie far higher. Over 8 eV ε₁ often grazes zero, so the plasmon can be many eV wide, and another zero could have counted. Its energy hasn't been tested against measurement."], "values": {"unscreened_plasma_energy_of_free_electrons_eV": 5.15, "least_unscreened_plasma_energy_over_polarisations_eV": 4.97, "polarisation_of_plasmon_and_onset": "none, as they are those of the mean ε", "lowest_plasmon_eV": 10.27, "interband_onset_eV": null, "reflectance_percent": {"450 nm": 28, "550 nm": 36, "633 nm": 56, "650 nm": 59}, "permittivity_at_633_nm": {"ε1": -4.4, "ε2": 4.8}, "dip_in_reflectance": {"wavelength_nm": 480, "reflectance_percent": 25}, "interband_ε2": {"0.5 eV": 39, "0.75 eV": 24, "1 eV": 19, "1.25 eV": 11, "1.5 eV": 6.4, "2 eV": 4.4, "3 eV": 7.7, "5 eV": 5.6}, "plasmonic_quality_−ε1/ε2_at_633_nm": 0.91, "colour_CIELAB": {"L*": 69, "a*": 16, "b*": 15, "C*": 21}, "sunlight_absorbed_by_an_opaque_piece_percent": 39, "daylight_through_a_10_nm_film_percent": 63, "width_of_hyperbolic_range_eV": 0.0, "absorption_of_a_small_sphere_in_water_um2_per_um3": {"400 to 700 nm": 33, "700 to 1350 nm": 7.9}, "mean_interband_ε2_from_800_to_2500_nm": 18}, "structure": {"cell": {"a": 5.32, "b": 15.85, "c": 3.72}, "sites": [["Ba", "2a", 0, 0, 0], ["Ca", "4i", 0, 0.3316, 0], ["Au", "2c", 0.5, 0, 0.5], ["Au", "4j", 0, 0.181, 0.5]], "relaxed_in": "r²SCAN", "starting_structure": "a calculated one from the Alexandria database"}, "ground_state": {"method": "r²SCAN", "program": "dft", "energy_above_hull_meV_per_atom": 67, "magnetic_order": "none"}, "notes_on_the_results": {"notes": ["The free electrons' plasma energy is 5.15 eV (5.2 along a, 5.0 along b and 5.3 along c). The mean ε₁ first rises through zero at 2.36 eV, but with an ε₂ of 4.4 that is too damped to count as a plasmon. With such a loss a zero counts only if its width is under a fifth of its energy, and this one's width is 1.04 eV. The lowest zero that is sharp, or has little loss, is the plasmon at 10.27 eV.", "Up to 8 eV, the mean ε₂ of the transitions between bands has local peaks of 8.2 at 3.4 eV and 5.9 at 4.9 eV. It is already over 1 at 0.3 eV, the lowest energy that is looked at, so no onset is given. A clear window, in which it stays under 1 just above the plasmon, is looked for only where the plasmon lies under 5 eV.", "At 633 nm, by axis, ε is −4.6 + 4.9i along a, −5.8 + 4.9i along b and −2.8 + 4.8i along c. Depending on the polarisation, it reflects 58% along a, 64% along b and 47% along c, a contrast of 16 points by the unrounded values.", "Between 0.5 and 5 eV, a small sphere of it in water absorbs with its most prominent peak at 2.14 eV, where its cross-section for each volume is 49 μm² per μm³ and ε is −3.4 + 3.7i for the polarisation that absorbs most. By 5 eV that cross-section has risen further, to 70. The sphere's plasmon needs ε₁ near −3.5 and a small ε₂.", "From 5.69 eV to 6.56 eV, ε₁ is negative for one polarisation and positive for another, and that is the widest of several such stretches. But to count as hyperbolic it has to be larger in size than ε₂ in both, and no such range is 0.05 eV wide. Within that stretch it comes nearest at 6.19 eV, where ε is −0.37 + 3.3i along a, 0.40 + 3.7i along b and −0.30 + 3.4i along c."]}, "run_times": {"this_property": ["r²SCAN single point with independent-particle optics (6 atoms, 384 k-points, 192-point k-mesh for the optics, 106 bands, k·p interpolation between the k-points): 64 s on 4 vCPUs (Intel Xeon)."]}}